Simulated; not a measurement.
{"formula": "Yb(NH2)2", "space_group": "I4_1/amd", "property": "orbital make-up of the electronic states", "method": {"name": "r²SCAN, with Löwdin's projections of the states", "program": "our DFT code", "known_error": "In our tests on 61 crystals, our DFT code and VASP agreed within 0.05 eV on a centre and 1 point on a share nine times in ten, but another choice of orbitals often changes a share by 10 to 60% of itself, and typically moves a centre by 0.1 eV, or by 0.3 for an early metal's d and 0.7 for a metal's p."}, "notes": ["Our DFT code projects the states on free atoms' orbitals, made orthogonal by Löwdin's method, and our own script averages over energy, so counts and shares are approximate.", "A shell's centre is the mean energy of the middle 80% of its filled states, over all its element's atoms, and its marks are the means around their 10% and 90% points. Its count includes its share of the bonds, so a formally empty shell has one too.", "Energies are from the Fermi level, and states are counted down to −12 eV. A shell may have gaps between its marks, so its centre is a mean and needn't be a level. Weight in a distant band can pull a mark far out, and the centre too.", "Densities of states are of both spins, and are converged to about 5%, except beside narrow peaks and in dips. Those at the Fermi level are averaged over about 0.1 eV, so beside a steep edge they take in its tail.", "The rest of the states lies in shells that aren't named, such as most elements' outer s, or in no orbital, as between the atoms. Most metals' empty p shells aren't projected on, so their neighbours' counts and shares take in part of that weight.", "The d shell of Yb is wide enough to take in part of the neighbours' states, so its weight in the filled states and at the Fermi level can be too high.", "These states are calculated without spin–orbit coupling, which would split Yb 4f.", "The remaining notes are on the crystal's structure and ground state.", "r²SCAN binds trivalent Yb too weakly, by about 0.6 eV for each Yb atom beyond its usual error, and divalent YbCl₂ by 0.4, in our tests against measurement."], "caution": "Some of these results are doubtful; see the notes after them.", "structure": {"origin_choice": 2, "cell": {"a": 5.083, "c": 10.605}, "sites": [["Yb", "4a", 0, 0.75, 0.125], ["N", "8e", 0, 0.25, 0.1059], ["H", "16h", 0, 0.0908, 0.5845]], "relaxed_in": "r²SCAN", "starting_structure": "a measured one from the Crystallography Open Database"}, "values": {"filled_shells": {"Yb 5d": {"electrons_per_atom": 0.9, "centre_eV": -6.14, "lower_mark_eV": -9.6, "upper_mark_eV": -3.3}, "Yb 4f": {"electrons_per_atom": 13.8, "centre_eV": -0.3, "lower_mark_eV": -0.5, "upper_mark_eV": -0.1}, "N 2p": {"electrons_per_atom": 4.3, "centre_eV": -6.71, "lower_mark_eV": -10.1, "upper_mark_eV": -4.4}, "H 1s": {"electrons_per_atom": 0.4, "centre_eV": -9.42, "lower_mark_eV": -10.4, "upper_mark_eV": -6.3}}, "states_at_the_fermi_level_per_eV_per_atom": 0.4, "mean_states_per_eV_per_atom_in_ranges_from_the_fermi_level": {"−1.5 to 0 eV": 1.33, "−0.3 to 0 eV": 3.28, "0 to 0.3 eV": 0.095, "0 to 1.5 eV": 0.12}, "shares_at_the_fermi_level_percent": {"Yb 4f": 95, "N 2p": 1, "Yb 5d": 1, "H 1s": 1, "the rest": 2}, "states_at_the_fermi_level_per_eV_per_atom_of_its_element": {"Yb 5d": 0.028, "Yb 4f": 2.66, "N 2p": 0.016, "H 1s": 0.007}}, "ground_state": {"method": "r²SCAN", "program": "our DFT code", "energy_above_hull_meV_per_atom": 15, "magnetic_order": "ferromagnetic", "kind_of_order_is_decided_in_this_method": false}, "notes_on_the_results": {"notes": ["What a shell has below the lowest energy that is counted, as in the 2s bands of N, O and F, is left out, so its count can be short. That limit may run through a band here, so the marks and centres of N 2p and H 1s may depend on it.", "Averaged over about 0.1 eV, the curve that gives the ranges' means has 0.903 at its own Fermi level, so the figures at the Fermi level depend much on how the states are smeared and sampled.", "Within 1.5 eV of the Fermi level the density of states, per eV and atom and averaged over about 0.1 eV, is highest (4.72) at −0.35 eV. It stays above half of that from −0.47 to −0.08 eV. Unaveraged, it is under 0.002, as in a gap or a very light band, from about −3.95 to −0.90 eV.", "The remaining notes are on the crystal's structure and ground state.", "The magnetic order is undecided, since no order with opposed spins was tried. DFT often gives a metal weak moments that the real one lacks, so this one's may not be real.", "r²SCAN puts ytterbium's filled 4f states too high, which often closes a gap, and then makes its magnetic order unreliable. In that functional the crystal's electrons nearly fill whole bands, so the real one may well be a semiconductor.", "Spin–orbit coupling takes the ground state's density of states at the Fermi level from 0.40 to 0.63 per eV per atom. So large a change may come from a sharp peak, and is then unreliable.", "Its moment on Yb probably comes from its 4f states lying too high, since divalent Yb has none."]}, "run_times": {"this_property": ["Our DFT code, r²SCAN single point with density of states (14 atoms, 8×8×8 k-mesh, 14×14×14 k-mesh for the density of states, spin-polarised): 34 s on 16 vCPUs (AMD EPYC)."]}}